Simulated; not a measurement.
{"material": "amorphous SiO₂/largely crystalline HfO₂ with an oxide layer of 75% Yb and 25% Ta", "family": "dipole layers between amorphous silica and largely crystalline hafnia", "design": {"dopant": "Yb", "codopant": "Ta", "share": 25}, "added_cations_1e14_per_cm2": {"Ta": 1.81, "Yb": 5.44}, "method": "Learned potentials made this structure. NEP89 quenched the two films, and PET-MAD relaxed them, and then, with every mass set to 25 u, melted the middle of the stack at 5000 K, held it at 3200 K for 4.5 ps, cooled it to 1400 K in 9 ps and then to 100 K, and relaxed it. r²SCAN in VASP at 420 eV (PAW, Γ point, dipole correction) then relaxed it for up to 12 steps, towards 0.12 eV/Å. Atoms tagged 0 stayed where the potentials put them, and those tagged 2 moved as one body. A threshold shift is the vacuum step of a blank, which is the same stack with a layer of HfO₂, less this stack's. The learned potential is poor for open 4f shells, so it melted Lu in place of Yb, and only the DFT relaxation tells the two apart. There Yb is trivalent, with its 4f electrons held in the core, so their levels are left out of the gap. Our DFT code has no PAW file of Eu, Gd or Yb with 4f in the core, so VASP calculated these cells. The undoped ones are our DFT code's.", "check_against_measurements": "This method missed its check: for six elements, differences between mean shifts were 0.32 V off, where 0.25 was allowed and predicting no change gives 0.44. That supports a large change's direction, and not its size. The other quantities are unchecked. No measured shift was compared for Yb.", "limits": "There is no silicon channel, gate metal or fixed charge, and the layer was put at the interface by hand. The potentials have no explicit long-range electrostatics. PET-MAD's energies favour large dipoles more than r²SCAN's do, so it probably exaggerates differences between layers. The slab's free faces can set its gap. The melt's height is fixed by an assumed volume for each oxide, which the added thickness mostly repeats.", "note": "This is one small glass. Its step scatters from glass to glass by 0.6 to 1.2 V, depending on the layer, so only the mean of many is a prediction. A state's shares are of its weight inside VASP's PAW spheres, and another division would give other shares.", "zero_of_the_shifts": "The blank only adds HfO₂ to HfO₂, which should shift nothing, yet its vacuum step lies 0.26 ± 0.05 V from that of the stack with no layer, for an unknown cause. So the zero of these shifts is unsure by about that much, and those from the blank were mostly more negative than the measured ones.", "threshold_shift_of_all_cells_V": {"mean": 0.003, "standard_error": 0.075, "cells": 128, "mean_from_the_stack_with_no_layer": 0.268}, "r2SCAN": {"vacuum_step_hafnia_less_silica_eV": -2.368, "slab_gap_eV": 3.477, "highest_filled_state_shares": {"O": 0.94, "Si": 0.01, "Hf": 0.0, "Yb": 0.05, "Ta": 0.0}, "lowest_empty_state_shares": {"O": 0.17, "Si": 0.0, "Hf": 0.06, "Yb": 0.05, "Ta": 0.72}, "threshold_shift_V": 1.37, "largest_force_left_eV_per_angstrom": 0.176, "dopants": {"Ta": {"effective_coordination_number": 4.69, "oxygen_bond_angstrom": 1.929, "share_of_its_oxygens_on_Si": 0.25, "share_of_its_oxygens_on_Hf": 0.25}, "Yb": {"effective_coordination_number": 4.73, "oxygen_bond_angstrom": 2.177, "share_of_its_oxygens_on_Si": 0.35, "share_of_its_oxygens_on_Hf": 0.57}}, "Si_O_Si_bridges": 41, "oxygens_on_one_Si": 14, "O_O_bonds": 0}, "structure_from_the_learned_potentials": {"cell_angstrom": [10.5, 10.5, 30.0], "elements": "O O Si Si Si Si O Si O O O Si O O O O O O O O Si Si Si Si O O O O O O O Si O O O O O O Si O Si O O O Si Si Si Si O O Si Si Si O O O Si O O O O O O Si Si Si O O O O O O Hf O O O Hf O Hf O O Hf Hf O Hf O O O O Hf O Hf Hf O O O O O O O O O O O O O O O O Hf O O Hf Hf O Hf O O O O Hf Hf Hf O Hf Hf Hf Hf O O O O O O Hf O O O O Hf Hf O O Hf O Yb O Yb O O Ta O Yb Yb O Yb O O O O Ta Yb O O O O", "tags": "0100001111100111010100100100001000100110110110111110111110110001001100001121112222212221222111221122212121111112122221121212122112112221121121211111111111111111111111", "positions_angstrom": [[1.488, 1.186, 7.275], [3.617, 1.388, 10.338], [5.208, 3.607, 6.619], [2.001, 6.512, 8.84], [0.108, 1.765, 7.97], [2.524, 10.424, 7.049], [9.218, 2.935, 11.371], [8.352, 0.168, 12.448], [3.758, 3.342, 12.296], [3.458, 0.544, 12.722], [7.434, 1.131, 13.397], [10.142, 4.735, 8.27], [2.964, 9.984, 8.568], [7.55, 0.014, 11.062], [5.241, 9.556, 10.183], [4.471, 0.548, 18.683], [0.076, 7.246, 5.476], [4.857, 6.431, 15.364], [6.92, 10.474, 6.488], [4.352, 8.536, 13.727], [5.449, 0.636, 6.822], [6.545, 5.991, 6.761], [3.872, 4.989, 11.885], [3.738, 6.014, 6.484], [5.057, 3.62, 8.236], [6.771, 3.882, 10.217], [7.717, 6.801, 6.005], [5.443, 2.107, 6.142], [2.614, 6.814, 5.652], [1.752, 9.341, 6.117], [2.249, 7.277, 10.185], [5.653, 4.68, 9.299], [9.348, 0.839, 7.46], [1.266, 7.563, 7.844], [9.877, 0.651, 12.09], [9.539, 5.99, 7.449], [3.376, 6.123, 8.069], [2.288, 8.576, 12.293], [8.292, 4.172, 10.787], [9.103, 8.836, 6.59], [3.052, 9.534, 13.329], [0.183, 1.637, 9.588], [10.342, 3.314, 7.489], [8.616, 9.297, 13.319], [6.87, 1.192, 14.927], [9.23, 7.217, 6.405], [3.06, 1.852, 11.805], [5.19, 7.143, 13.933], [4.498, 5.122, 10.396], [9.107, 4.562, 9.454], [10.437, 1.883, 11.18], [4.172, 0.146, 9.447], [1.691, 7.182, 11.703], [6.915, 10.228, 15.586], [8.217, 5.264, 11.918], [0.129, 7.12, 11.88], [7.593, 6.354, 17.3], [7.96, 9.428, 8.685], [1.456, 2.168, 11.77], [7.304, 7.939, 10.71], [6.523, 4.466, 6.193], [3.907, 4.44, 6.056], [3.986, 0.092, 6.302], [6.943, 9.35, 10.068], [1.427, 7.761, 6.227], [8.323, 10.082, 7.258], [8.082, 2.068, 15.707], [2.483, 5.776, 12.167], [5.176, 6.732, 6.294], [1.083, 5.178, 8.88], [6.45, 5.825, 8.412], [5.37, 0.556, 8.441], [7.382, 1.745, 20.37], [5.075, 3.782, 16.913], [7.466, 4.136, 22.702], [9.095, 6.217, 17.986], [9.276, 9.864, 18.966], [8.916, 5.462, 20.645], [7.467, 7.917, 24.081], [0.472, 6.67, 22.5], [3.967, 4.142, 22.712], [5.717, 5.253, 22.985], [3.965, 7.92, 24.087], [1.825, 7.802, 16.553], [5.717, 0.009, 22.994], [0.467, 4.141, 22.711], [9.216, 1.371, 24.474], [3.659, 2.964, 18.762], [2.216, 1.376, 24.481], [3.966, 2.672, 24.105], [5.717, 1.373, 24.471], [4.075, 6.799, 20.424], [10.488, 7.52, 17.036], [2.285, 0.164, 20.675], [2.217, 9.068, 24.518], [2.216, 3.821, 24.524], [2.361, 5.621, 20.824], [1.711, 2.252, 16.193], [9.213, 3.816, 24.523], [0.469, 9.395, 22.701], [3.959, 1.423, 22.518], [9.328, 0.208, 20.82], [2.215, 6.626, 24.465], [0.423, 0.635, 18.739], [7.465, 1.418, 22.516], [2.253, 2.752, 20.781], [7.11, 7.81, 16.86], [5.65, 5.434, 20.79], [9.142, 2.745, 20.566], [7.359, 6.778, 20.442], [2.556, 10.47, 17.205], [3.955, 6.671, 22.501], [7.976, 8.579, 15.157], [0.468, 7.918, 24.086], [5.719, 9.064, 24.513], [2.217, 0.014, 22.999], [7.467, 9.391, 22.695], [3.603, 8.293, 19.126], [7.547, 0.464, 18.809], [3.965, 9.395, 22.702], [2.122, 9.612, 18.918], [0.466, 2.671, 24.106], [3.982, 1.581, 20.398], [9.218, 6.621, 24.453], [0.447, 1.758, 20.449], [9.217, 5.252, 22.985], [2.216, 5.258, 22.99], [5.533, 4.156, 18.838], [5.756, 0.293, 20.887], [5.72, 3.818, 24.524], [0.426, 8.487, 18.904], [5.699, 7.985, 20.636], [5.715, 6.624, 24.452], [0.468, 1.423, 22.519], [7.466, 2.669, 24.102], [7.123, 3.912, 14.066], [9.721, 3.867, 16.943], [9.215, 9.062, 24.511], [7.423, 3.318, 18.789], [9.176, 4.239, 19.036], [9.218, 0.008, 22.994], [1.436, 5.207, 17.535], [7.465, 6.665, 22.498], [2.247, 4.302, 19.379], [6.789, 7.457, 13.885], [5.91, 9.503, 19.172], [7.997, 8.4, 19.493], [0.935, 0.17, 15.993], [3.907, 5.584, 18.727], [9.68, 9.429, 16.756], [8.516, 3.841, 15.259], [9.447, 7.19, 15.374], [3.958, 1.703, 16.932], [3.243, 6.307, 16.732], [10.308, 3.995, 14.515], [5.187, 4.18, 14.83], [2.667, 4.697, 15.324], [7.456, 5.176, 16.211], [4.895, 5.734, 12.99], [2.076, 9.928, 14.533], [1.051, 3.972, 15.995], [8.557, 7.234, 12.153], [5.388, 1.854, 15.17], [5.612, 2.803, 20.423], [0.488, 3.412, 19.152], [6.671, 5.939, 18.59]]}, "structure_after_r2SCAN": {"cell_angstrom": [10.5, 10.5, 30.0], "elements": "O O Si Si Si Si O Si O O O Si O O O O O O O O Si Si Si Si O O O O O O O Si O O O O O O Si O Si O O O Si Si Si Si O O Si Si Si O O O Si O O O O O O Si Si Si O O O O O O Hf O O O Hf O Hf O O Hf Hf O Hf O O O O Hf O Hf Hf O O O O O O O O O O O O O O O O Hf O O Hf Hf O Hf O O O O Hf Hf Hf O Hf Hf Hf Hf O O O O O O Hf O O O O Hf Hf O O Hf O Yb O Yb O O Ta O Yb Yb O Yb O O O O Ta Yb O O O O", "tags": "0100001111100111010100100100001000100110110110111110111110110001001100001121112222212221222111221122212121111112122221121212122112112221121121211111111111111111111111", "positions_angstrom": [[1.488, 1.186, 7.275], [3.623, 1.374, 10.358], [5.208, 3.607, 6.619], [2.001, 6.512, 8.84], [0.108, 1.765, 7.97], [2.524, 10.424, 7.049], [9.208, 2.902, 11.376], [8.356, 0.096, 12.425], [3.74, 3.307, 12.328], [3.422, 0.483, 12.723], [7.438, 1.032, 13.387], [10.142, 4.735, 8.27], [2.964, 9.984, 8.568], [7.552, -0.048, 11.052], [5.235, 9.546, 10.176], [4.446, 0.158, 18.51], [0.076, 7.246, 5.476], [4.825, 6.324, 15.372], [6.92, 10.474, 6.488], [4.248, 8.483, 13.809], [5.449, 0.636, 6.822], [6.545, 5.991, 6.761], [3.832, 4.952, 11.87], [3.738, 6.014, 6.484], [5.057, 3.62, 8.236], [6.777, 3.872, 10.2], [7.717, 6.801, 6.005], [5.443, 2.107, 6.142], [2.614, 6.814, 5.652], [1.752, 9.341, 6.117], [2.277, 7.27, 10.184], [5.653, 4.68, 9.299], [9.348, 0.839, 7.46], [1.266, 7.563, 7.844], [9.87, 0.607, 12.077], [9.539, 5.99, 7.449], [3.376, 6.123, 8.069], [2.234, 8.5, 12.315], [8.29, 4.145, 10.79], [9.103, 8.836, 6.59], [2.97, 9.486, 13.336], [0.183, 1.63, 9.588], [10.342, 3.314, 7.489], [8.611, 9.228, 13.316], [6.82, 1.091, 14.888], [9.23, 7.217, 6.405], [3.045, 1.81, 11.82], [5.111, 7.089, 13.96], [4.484, 5.079, 10.399], [9.131, 4.572, 9.485], [10.428, 1.854, 11.176], [4.172, 0.146, 9.447], [1.661, 7.126, 11.671], [6.858, 10.134, 15.586], [8.187, 5.206, 11.96], [0.094, 7.054, 11.799], [7.599, 6.188, 17.184], [7.96, 9.428, 8.685], [1.444, 2.132, 11.783], [7.284, 7.89, 10.681], [6.523, 4.466, 6.193], [3.907, 4.44, 6.056], [3.986, 0.092, 6.302], [6.93, 9.31, 10.042], [1.427, 7.761, 6.227], [8.323, 10.082, 7.258], [7.996, 1.986, 15.691], [2.425, 5.708, 12.128], [5.176, 6.732, 6.294], [1.083, 5.178, 8.88], [6.45, 5.825, 8.412], [5.37, 0.556, 8.441], [7.412, 1.491, 20.21], [5.106, 3.567, 16.773], [7.492, 3.84, 22.515], [9.11, 6.046, 17.852], [9.309, 9.609, 18.849], [8.926, 5.199, 20.478], [7.493, 7.621, 23.894], [0.498, 6.374, 22.313], [3.993, 3.846, 22.525], [5.743, 4.957, 22.799], [3.991, 7.624, 23.9], [1.755, 7.549, 16.355], [5.743, -0.287, 22.807], [0.493, 3.845, 22.525], [9.242, 1.075, 24.287], [3.704, 2.619, 18.591], [2.242, 1.08, 24.294], [3.992, 2.376, 23.918], [5.743, 1.077, 24.285], [4.086, 6.481, 20.247], [10.438, 7.35, 16.862], [2.343, -0.184, 20.499], [2.243, 8.772, 24.331], [2.243, 3.525, 24.338], [2.398, 5.281, 20.672], [1.757, 2.111, 16.097], [9.239, 3.52, 24.336], [0.496, 9.099, 22.515], [3.985, 1.127, 22.332], [9.364, -0.046, 20.671], [2.241, 6.33, 24.278], [0.431, 0.398, 18.568], [7.491, 1.122, 22.329], [2.29, 2.412, 20.593], [7.088, 7.68, 16.849], [5.685, 5.158, 20.649], [9.161, 2.482, 20.397], [7.374, 6.504, 20.284], [2.506, 10.25, 17.044], [3.981, 6.375, 22.314], [7.922, 8.504, 15.124], [0.495, 7.622, 23.899], [5.745, 8.768, 24.326], [2.243, -0.282, 22.812], [7.493, 9.095, 22.508], [3.455, 7.816, 18.817], [7.595, 0.21, 18.657], [3.991, 9.1, 22.515], [2.162, 9.33, 18.723], [0.492, 2.375, 23.919], [4.021, 1.242, 20.212], [9.244, 6.325, 24.266], [0.449, 1.504, 20.284], [9.243, 4.956, 22.798], [2.242, 4.962, 22.803], [5.582, 3.86, 18.662], [5.796, -0.001, 20.699], [5.746, 3.522, 24.337], [0.434, 8.262, 18.717], [5.678, 7.7, 20.336], [5.741, 6.328, 24.265], [0.494, 1.127, 22.332], [7.493, 2.373, 23.915], [7.031, 3.724, 13.955], [9.742, 3.73, 16.801], [9.241, 8.766, 24.324], [7.468, 3.055, 18.646], [9.204, 3.997, 18.868], [9.244, -0.288, 22.808], [1.508, 4.946, 17.457], [7.491, 6.369, 22.311], [2.296, 3.966, 19.225], [6.701, 7.44, 13.878], [6.011, 9.232, 18.925], [8.059, 8.15, 19.42], [0.81, 0.12, 15.972], [3.962, 5.228, 18.626], [9.598, 9.256, 16.642], [8.471, 3.723, 15.089], [9.344, 7.056, 15.235], [3.926, 1.42, 16.784], [3.239, 6.184, 16.751], [10.304, 3.841, 14.389], [5.069, 4.024, 14.707], [2.7, 4.572, 15.217], [7.463, 5.07, 16.041], [4.826, 5.712, 12.984], [1.93, 9.927, 14.469], [1.076, 3.828, 15.851], [8.543, 7.184, 12.132], [5.307, 1.692, 15.04], [5.625, 2.498, 20.236], [0.503, 3.16, 19.026], [6.706, 5.664, 18.451]]}, "run_times": ["melt and quench of 2 cells with the learned potential PET-MAD, 64 runs (166 atoms): 2,061 to 5,567 s each on 4 vCPUs (AMD EPYC, Intel Xeon).", "r²SCAN relaxation in VASP, 128 runs (166 atoms): 935 to 7,889 s each on 16 vCPUs (AMD EPYC, Intel Xeon).", "HSE06 single point in VASP, 4 runs (166 atoms): 1,552 to 1,945 s each on 16 vCPUs (AMD EPYC)."]}